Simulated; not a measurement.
{"formula": "GaSb", "space_group": "F-43m", "property": "the elastic constants, and the bulk, shear and Young's moduli", "method": {"name": "small strains, starting from the crystal as relaxed in r²SCAN", "program": "our DFT code", "run_in": "r²SCAN", "as_run": ["Our DFT code strained the relaxed crystal, in r²SCAN."], "in_general": "The cell is strained slightly along each independent direction, its atoms are relaxed, and the elastic constants are read from the stresses, in the ground state's own method and magnetic order. The moduli are Hill's means for a dense polycrystal at 0 K. They say how a perfect crystal gives at first, and nothing of when it yields or breaks. Our DFT code, VASP or ABINIT gives the forces and stresses, and our own scripts fit the constants to them. Outside our DFT code they also relax the atoms, and they correct VASP's stress for its cutoff."}, "notes": ["Our DFT code strained the relaxed crystal, in r²SCAN."], "values": {"bulk_modulus_in_GPa": 53, "shear_modulus_in_GPa": 35, "Young's_modulus_in_GPa": 86}, "structure": {"cell": {"a": 6.131}, "sites": [["Ga", "4a", 0, 0, 0], ["Sb", "4c", 0.25, 0.25, 0.25]], "relaxed_in": "r²SCAN", "starting_structure": "a calculated one from the Materials Project"}, "notes_on_the_results": {"notes": ["Elastic constants in GPa (atoms relaxed under strains of about 1%): C₁₁ = 86.4, C₁₂ = 37.0, C₄₄ = 43.7.", "A polycrystal, by Hill's mean: bulk modulus 53.4 GPa, shear modulus 34.8 GPa, Young's modulus 85.7 GPa, Poisson's ratio 0.23."]}, "run_times": {"this_calculation": ["Our DFT code, r²SCAN relaxation in a fixed cell for the elastic constants, 2 runs (2 atoms, 19×19×19 k-mesh, 3 steps): 26 to 29 s each on 16 vCPUs (Intel Xeon)."]}}